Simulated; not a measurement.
{"formula": "K2(HCO3)F·H2O", "space_group": "P2_1/m", "property": "phonon spectrum", "method": {"name": "harmonic phonons by finite displacements in r²SCAN", "program": "The DFT code for the forces and phonopy 4.13 for the interpolation, with our own scripts for the force constants and sums", "known_error": "In our tests of r²SCAN on insulators without moments, the highest optical frequency at Γ, without any longitudinal shift, was typically 1.3% from the measured one (91 crystals) and the entropy at 298 K 1.2% (62), with nine in ten within about 6 and 4%, but one soft polar mode was 30% too low."}, "notes": ["The force constants are from frozen waves at 8 distinct wavevectors, on a superlattice that is at least 10 Å across.", "The LO–TO splitting is from Born charges and ε∞ found by perturbation theory with r²SCAN.", "The optical frequencies at Γ are without the shift of the longitudinal modes.", "The sums over the modes are given whether or not the crystal survives to each temperature, and leave out anharmonicity and thermal expansion.", "An instability between the calculated wavevectors could be missed, as could a weak one to a uniform strain.", "The Debye temperature is that of a Debye spectrum with the same mean frequency, and can lie far from the usual one, which rests on the sound waves.", "The dispersion's lines are in the reciprocal axes of the conventional cell, and run from Γ up to the wave that doubles the primitive cell. A point with * is interpolated, which is least sure for the lowest branches, and can make a real mode imaginary. At ζ = 0 the longitudinal modes have their shift for that direction.", "Wavevectors q are in the reciprocal axes of the conventional cell.", "The remaining notes are on the crystal's structure and ground state.", "The gap in r²SCAN is typically 20 to 30% too narrow, by our tests."], "values": {"has_imaginary_modes": false, "highest_frequency_cm-1": 3523, "optical_frequencies_at_gamma_cm-1": [66, 66, 72, 85, 86, 93, 106, 107, 115, 116, 120, 124, 136, 142, 142, 145, 152, 154, 160, 161, 163, 166, 174, 185, 192, 205, 209, 232, 232, 264, 267, 300, 307, 656, 656, 660, 662, 718, 721, 744, 753, 814, 820, 838, 855, 1005, 1009, 1046, 1051, 1345, 1359, 1410, 1411, 1662, 1664, 1690, 1699, 2911, 2912, 3299, 3306, 3501, 3505], "highest_longitudinal_frequency_at_gamma_cm-1": 3523, "frequencies_at_zone_boundary_cm-1": {"q = (1/2, 0, 1/2)": [26, 49, 64, 64, 81, 82, 95, 99, 102, 108, 111, 114, 114, 127, 131, 141, 142, 144, 147, 147, 156, 161, 161, 164, 169, 170, 174, 186, 194, 205, 231, 237, 262, 262, 315, 347, 656, 658, 661, 662, 721, 724, 748, 751, 812, 821, 837, 854, 1004, 1008, 1048, 1049, 1344, 1356, 1411, 1421, 1668, 1670, 1701, 1738, 2936, 2938, 3301, 3302, 3507, 3516], "q = (0, 0, 1/2)": [38, 46, 49, 64, 77, 85, 90, 95, 96, 102, 109, 115, 115, 120, 135, 136, 142, 142, 150, 152, 152, 154, 162, 166, 166, 171, 181, 184, 198, 211, 226, 238, 266, 266, 314, 343, 650, 652, 670, 671, 721, 725, 744, 753, 814, 819, 838, 854, 1010, 1013, 1045, 1051, 1373, 1392, 1411, 1419, 1662, 1665, 1691, 1697, 2921, 2948, 3303, 3334, 3508, 3511], "q = (0, 1/2, 0)": [38, 38, 45, 45, 83, 83, 91, 91, 102, 102, 109, 109, 116, 116, 130, 130, 138, 138, 152, 152, 154, 154, 162, 162, 166, 166, 205, 205, 224, 224, 231, 231, 264, 264, 303, 303, 656, 656, 661, 661, 719, 719, 759, 759, 827, 827, 847, 847, 1007, 1007, 1053, 1053, 1351, 1351, 1410, 1410, 1664, 1664, 1693, 1693, 2911, 2911, 3302, 3302, 3503, 3503], "q = (1/2, 0, 0)": [39, 50, 60, 72, 83, 84, 90, 104, 104, 104, 107, 109, 119, 124, 131, 142, 142, 144, 149, 152, 158, 162, 163, 167, 169, 179, 183, 186, 202, 216, 217, 224, 263, 264, 307, 320, 656, 656, 665, 666, 713, 715, 748, 750, 813, 820, 838, 853, 1008, 1010, 1048, 1049, 1348, 1353, 1411, 1412, 1674, 1674, 1697, 1746, 2924, 2926, 3302, 3312, 3505, 3513], "q = (0, 1/2, 1/2)": [53, 53, 72, 72, 83, 83, 86, 86, 104, 104, 115, 115, 123, 123, 132, 132, 136, 136, 143, 143, 158, 158, 162, 162, 171, 171, 194, 194, 199, 199, 231, 231, 264, 264, 322, 322, 651, 651, 669, 669, 720, 720, 756, 756, 827, 827, 843, 843, 1010, 1010, 1050, 1050, 1372, 1372, 1412, 1412, 1664, 1664, 1693, 1693, 2926, 2926, 3312, 3312, 3507, 3507], "q = (1/2, 1/2, 1/2)": [60, 60, 85, 85, 90, 90, 94, 94, 103, 103, 112, 112, 121, 121, 127, 127, 140, 140, 149, 149, 157, 157, 163, 163, 168, 168, 183, 183, 198, 198, 232, 232, 260, 260, 327, 327, 656, 656, 661, 661, 722, 722, 755, 755, 825, 825, 840, 840, 1006, 1006, 1049, 1049, 1349, 1349, 1415, 1415, 1670, 1670, 1716, 1716, 2933, 2933, 3301, 3301, 3510, 3510], "q = (1/2, 1/2, 0)": [66, 66, 77, 77, 83, 83, 94, 94, 105, 105, 116, 116, 123, 123, 132, 132, 142, 142, 155, 155, 158, 158, 159, 159, 174, 174, 183, 183, 211, 211, 216, 216, 263, 263, 311, 311, 656, 656, 665, 665, 714, 714, 755, 755, 826, 826, 840, 840, 1008, 1008, 1049, 1049, 1349, 1349, 1411, 1411, 1674, 1674, 1716, 1716, 2923, 2923, 3306, 3306, 3508, 3508]}, "dispersion_cm-1": {"(ζ, 0, 0)": {"ζ = 0": [0, 0, 0, 66, 66, 72, 85, 86, 93, 106, 107, 116, 118, 120, 124, 136, 142, 143, 145, 152, 154, 160, 161, 163, 174, 183, 192, 198, 205, 231, 231, 232, 265, 267, 300, 314, 656, 657, 660, 662, 718, 721, 744, 753, 814, 819, 838, 855, 1007, 1009, 1046, 1051, 1352, 1359, 1410, 1416, 1664, 1675, 1690, 1739, 2912, 2928, 3299, 3322, 3505, 3506], "ζ = 1/4*": [19, 31, 63, 65, 75, 82, 89, 95, 98, 100, 104, 114, 116, 119, 128, 128, 144, 147, 148, 152, 158, 158, 163, 169, 173, 183, 187, 190, 206, 220, 223, 231, 264, 266, 303, 317, 656, 656, 663, 664, 716, 718, 746, 752, 813, 820, 838, 853, 1007, 1010, 1047, 1050, 1349, 1356, 1410, 1414, 1670, 1675, 1693, 1742, 2917, 2928, 3300, 3318, 3504, 3510], "ζ = 1/2": [39, 50, 60, 72, 83, 84, 90, 104, 104, 104, 107, 109, 119, 124, 131, 142, 142, 144, 149, 152, 158, 162, 163, 167, 169, 179, 183, 186, 202, 216, 217, 224, 263, 264, 307, 320, 656, 656, 665, 666, 713, 715, 748, 750, 813, 820, 838, 853, 1008, 1010, 1048, 1049, 1348, 1353, 1411, 1412, 1674, 1674, 1697, 1746, 2924, 2926, 3302, 3312, 3505, 3513]}, "(0, ζ, 0)": {"ζ = 0": [0, 0, 0, 66, 66, 72, 85, 86, 94, 106, 107, 115, 116, 120, 126, 136, 142, 142, 145, 152, 154, 160, 162, 163, 166, 185, 192, 205, 209, 231, 232, 234, 263, 267, 300, 307, 656, 656, 660, 662, 718, 721, 753, 762, 814, 837, 841, 855, 1005, 1009, 1051, 1055, 1345, 1359, 1410, 1411, 1662, 1664, 1690, 1699, 2911, 2912, 3299, 3306, 3501, 3505], "ζ = 1/4*": [15, 22, 49, 58, 61, 77, 90, 91, 92, 102, 112, 115, 119, 121, 128, 130, 140, 142, 147, 149, 154, 156, 161, 163, 165, 174, 205, 205, 211, 231, 231, 232, 263, 266, 300, 306, 656, 656, 660, 661, 718, 721, 755, 761, 818, 835, 842, 852, 1005, 1008, 1051, 1054, 1347, 1356, 1410, 1411, 1662, 1664, 1691, 1697, 2911, 2911, 3300, 3305, 3502, 3504], "ζ = 1/2": [38, 38, 45, 45, 83, 83, 91, 91, 102, 102, 109, 109, 116, 116, 130, 130, 138, 138, 152, 152, 154, 154, 162, 162, 166, 166, 205, 205, 224, 224, 231, 231, 264, 264, 303, 303, 656, 656, 661, 661, 719, 719, 759, 759, 827, 827, 847, 847, 1007, 1007, 1053, 1053, 1351, 1351, 1410, 1410, 1664, 1664, 1693, 1693, 2911, 2911, 3302, 3302, 3503, 3503]}, "(0, 0, ζ)": {"ζ = 0": [0, 0, 0, 66, 66, 72, 85, 86, 93, 106, 107, 116, 120, 124, 127, 136, 142, 145, 152, 153, 154, 160, 161, 163, 166, 174, 185, 192, 205, 228, 231, 232, 267, 269, 300, 337, 656, 656, 660, 662, 721, 734, 744, 753, 814, 819, 838, 855, 1009, 1012, 1046, 1051, 1359, 1393, 1410, 1424, 1662, 1664, 1690, 1699, 2912, 2951, 3299, 3334, 3505, 3514], "ζ = 1/4*": [21, 30, 58, 58, 70, 75, 85, 94, 98, 99, 111, 111, 115, 120, 131, 141, 141, 143, 152, 152, 156, 157, 162, 163, 166, 172, 182, 188, 202, 217, 229, 239, 263, 269, 308, 340, 652, 654, 666, 667, 720, 730, 744, 753, 814, 819, 838, 854, 1009, 1013, 1045, 1051, 1365, 1393, 1410, 1422, 1662, 1665, 1690, 1698, 2916, 2950, 3301, 3334, 3506, 3513], "ζ = 1/2": [38, 46, 49, 64, 77, 85, 90, 95, 96, 102, 109, 115, 115, 120, 135, 136, 142, 142, 150, 152, 152, 154, 162, 166, 166, 171, 181, 184, 198, 211, 226, 238, 266, 266, 314, 343, 650, 652, 670, 671, 721, 725, 744, 753, 814, 819, 838, 854, 1010, 1013, 1045, 1051, 1373, 1392, 1411, 1419, 1662, 1665, 1691, 1697, 2921, 2948, 3303, 3334, 3508, 3511]}}, "density_of_states": {"bin_width_cm-1": 200, "percent_of_modes": [43, 12, 0, 12, 6, 6, 3, 3, 6, 0, 0, 0, 0, 0, 3, 0, 3, 3]}, "mean_frequency_cm-1": 762, "mean_frequency_by_element_cm-1": {"K": 125, "H": 1712, "C": 994, "O": 449, "F": 203}, "debye_temperature_of_the_mean_frequency_K": 1462, "widest_gap_cm-1": 1165, "branch_groups": [{"branches": 32, "range_cm-1": [0, 243], "kinetic_energy_percent": {"O": 44, "K": 37, "F": 14}}, {"branches": 2, "range_cm-1": [259, 269], "kinetic_energy_percent": {"O": 77, "F": 11}}, {"branches": 2, "range_cm-1": [300, 351], "kinetic_energy_percent": {"F": 60, "O": 31}}, {"branches": 4, "range_cm-1": [650, 671], "kinetic_energy_percent": {"O": 77, "H": 16}}, {"branches": 2, "range_cm-1": [713, 734], "kinetic_energy_percent": {"H": 74, "O": 24}}, {"branches": 2, "range_cm-1": [744, 762], "kinetic_energy_percent": {"H": 96}}, {"branches": 4, "range_cm-1": [812, 855], "kinetic_energy_percent": {"H": 49, "C": 40, "O": 12}}, {"branches": 2, "range_cm-1": [1004, 1014], "kinetic_energy_percent": {"O": 84, "C": 15}}, {"branches": 2, "range_cm-1": [1045, 1055], "kinetic_energy_percent": {"H": 96}}, {"branches": 2, "range_cm-1": [1343, 1396], "kinetic_energy_percent": {"C": 57, "O": 41}}, {"branches": 2, "range_cm-1": [1409, 1426], "kinetic_energy_percent": {"H": 76, "O": 15}}, {"branches": 2, "range_cm-1": [1662, 1676], "kinetic_energy_percent": {"H": 44, "C": 41, "O": 15}}, {"branches": 2, "range_cm-1": [1690, 1746], "kinetic_energy_percent": {"H": 63, "C": 24, "O": 13}}, {"branches": 2, "range_cm-1": [2911, 2987], "kinetic_energy_percent": {"H": 93}}, {"branches": 2, "range_cm-1": [3298, 3341], "kinetic_energy_percent": {"H": 94}}, {"branches": 2, "range_cm-1": [3501, 3523], "kinetic_energy_percent": {"H": 94}}], "zero_point_energy_meV_per_atom": 141.7, "vibrational_free_energy_meV_per_atom": {"50 K": 141, "100 K": 139, "200 K": 127, "298 K": 109, "600 K": 25, "1000 K": -131}, "vibrational_entropy_J_per_K_mol_atoms": {"50 K": 2.3, "100 K": 7.1, "200 K": 14.8, "298 K": 20.4, "600 K": 32.3, "1000 K": 42.6}, "isochoric_heat_capacity_J_per_K_mol_atoms": {"50 K": 4.5, "100 K": 9.2, "200 K": 12.9, "298 K": 15.0, "600 K": 19.0, "1000 K": 21.4}, "isochoric_specific_heat_at_298_K_J_per_g_K": 0.937, "mean_on_site_force_constant_N_per_m": {"K": 43, "H": 246, "C": 914, "O": 465, "F": 59}, "rms_displacement_along_one_axis_at_298_K_Å": {"K": 0.162, "H": 0.192, "C": 0.145, "O": 0.175, "F": 0.16}, "rms_displacement_along_one_axis_at_0_K_Å": {"K": 0.065, "H": 0.133, "C": 0.063, "O": 0.078, "F": 0.075}, "rms_displacement_by_axis_at_298_K_Å": {"K": {"a": 0.163, "b": 0.157, "c": 0.175}, "H": {"a": 0.181, "b": 0.218, "c": 0.173}, "C": {"a": 0.134, "b": 0.162, "c": 0.138}, "O": {"a": 0.145, "b": 0.222, "c": 0.15}, "F": {"a": 0.151, "b": 0.183, "c": 0.143}}}, "structure": {"cell": {"a": 5.431, "b": 7.152, "c": 7.443, "beta": 105.36}, "sites": [["K", "4f", 0.2048, 0.0033, 0.2657], ["H", "2e", 0.2881, 0.25, 0.8562], ["H", "2e", 0.291, 0.25, 0.6465], ["H", "2e", 0.6881, 0.25, 0.3901], ["C", "2e", 0.6902, 0.25, 0.1292], ["O", "2e", 0.1764, 0.25, 0.7279], ["O", "2e", 0.4503, 0.25, 0.0876], ["O", "2e", 0.8166, 0.25, 0.3141], ["O", "2e", 0.8313, 0.25, 0.0203], ["F", "2e", 0.5022, 0.25, 0.5103]], "relaxed_in": "r²SCAN", "starting_structure": "a measured one from the Crystallography Open Database"}, "ground_state": {"method": "r²SCAN", "program": "dft", "energy_above_hull_meV_per_atom": 0, "magnetic_order": "none"}, "notes_on_the_results": {"notes": ["The zone's boundary is listed only where a wave doubles the cell. The softest mode there has 45% of its kinetic energy on K, 38% on O and 14% on F, and moves the atoms mostly along b."]}, "run_times": {"this_property": ["r²SCAN single point, 43 runs (22 atoms, 48 k-points): 18 to 21 s each on 4 vCPUs, summing to 14 min.", "r²SCAN single point, 131 runs (44 atoms, 24 k-points): 10 to 17 s each on 16 vCPUs (AMD EPYC), summing to 27 min.", "r²SCAN DFPT permittivity and Born charges with their ground state (22 atoms, 36 k-points, further k-points of its own for the field's response): 11 s on 16 vCPUs (AMD EPYC).", "phonopy, phonon spectrum and thermal properties from given force constants (22 atoms): 15 s on 4 vCPUs (Intel Xeon).", "phonopy, phonon density of states from given force constants (22 atoms): 5 s on 4 vCPUs (Intel Xeon).", "phonopy, phonon dispersion from given force constants (22 atoms): 3 s on 4 vCPUs (Intel Xeon).", "Together these used 8.2 vCPU-hours."]}}